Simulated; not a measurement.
{"formula": "LiGdUF8", "space_group": "I-4", "property": "effective masses", "method": {"name": "r²SCAN+U without spin–orbit coupling or phonons, as the bare bands' conductivity masses, averaged over each edge's carriers at 300 K", "program": "The DFT code and BoltzTraP2 26.3.1"}, "notes": ["A carrier's mass is the harmonic mean over directions.", "The distance to the next band is the least at one k-point, among the states within 0.1 eV of the edge.", "The masses are averaged over magnetic domains.", "A density-of-states mass is that of one band with both spins which would hold as many carriers.", "The moments are held in their order, which a real crystal may have lost at 300 K. Another order, even of nearly the same energy, can halve or double a heavy mass.", "Values are capped at 50 mₑ. A heavier mass is only rough, and the interpolation's noise can make it far too light.", "These masses can depend strongly on the U, and with the same U two codes differed by a quarter in one of our tests. Real carriers in such a crystal may hop as small polarons, which are left out.", "In reality an actinide's 5f bands are much changed by spin–orbit coupling and by correlation, which are left out, so the figures for any edge that is made of them are only a rough guide.", "Coordinates of k are in the reciprocal axes of the conventional cell.", "The remaining notes are on the crystal's structure and ground state.", "The ground state's moments on uranium are the spins alone, without the orbital moments that spin–orbit coupling brings. The real moments on uranium, and their order, may be quite different, or they may vanish.", "In our tests on UO₂, CeO₂ and CeF₃, the gap in r²SCAN+U was about 1 to 3 eV too narrow (against the measured gaps in Chen and Kaltsoyannis, J. Phys. Chem. C 126, 11426, 2022; Lukens et al., Chemical Science, 2023; and Itoh et al., Journal of Luminescence, 2009).", "With spin–orbit coupling a gap in r²SCAN+U is usually too narrow, so it needn't be nearer the real one than the gap without.", "r²SCAN+U can choose the wrong magnetic order, or give one to a crystal that really has none."], "caution": "Some of these results are doubtful; see the notes after them.", "values": {"electron_mass_mₑ": "over 50", "electron_masses_by_direction_mₑ": {"in the ab plane": "over 50", "along c": "over 50"}, "electron_density_of_states_mass_mₑ": 32, "effective_density_of_conduction_states_at_300_K_per_cm3": 4.6e+21, "conduction_bottom_at": "zone-boundary point k = (0.5, 0.5, 0)", "distance_to_the_next_conduction_band_of_its_spin_eV": 0.3, "distance_to_the_conduction_bottom_of_the_other_spin_eV": 1.08, "hole_mass_mₑ": "over 50", "hole_masses_by_direction_mₑ": {"in the ab plane": "over 50", "along c": "over 50"}, "hole_density_of_states_mass_mₑ": 26, "effective_density_of_valence_states_at_300_K_per_cm3": 3.4e+21, "valence_top_at": "zone-boundary point k = (0, 0, 1)", "distance_to_the_next_valence_band_of_its_spin_eV": 0.08, "distance_to_the_valence_top_of_the_other_spin_eV": 2.97}, "structure": {"cell": {"a": 5.327, "c": 10.954}, "sites": [["Li", "2a", 0, 0, 0], ["Gd", "2c", 0, 0.5, 0.25], ["U", "2b", 0, 0, 0.5], ["F", "8g", 0.1598, 0.2803, 0.0756], ["F", "8g", 0.173, 0.8006, 0.6637]], "relaxed_in": "r²SCAN+U (U = 1 eV on uranium)", "starting_structure": "a calculated one, made by putting other elements into a structure from the Materials Project or the Crystallography Open Database and relaxing it with the learned potential PET-OMat"}, "ground_state": {"method": "r²SCAN+U", "program": "dft", "energy_above_hull_meV_per_atom": 59, "magnetic_order": "ferrimagnetic", "kind_of_order_is_decided_in_this_method": false}, "notes_on_the_results": {"notes": ["Electrons, whose edge lies at the zone-boundary point k = (0.5, 0.5, 0): 880 mₑ in the ab plane and 500 along c, with a harmonic mean of 700. Their density-of-states mass, that of one band with both spins which would hold as many carriers as all their valleys do, is 32.1 mₑ. At the edge's own wavevector, the next band of its spin lies 0.32 eV higher. Among the states within 0.1 eV of the edge, that vertical distance falls to about 0.30 eV. The other spin's edge lies about 1.08 eV higher.", "Holes, whose edge lies at the zone-boundary point k = (0, 0, 1): 190 mₑ in the ab plane and 320 along c, with a harmonic mean of 220. Their density-of-states mass, that of one band with both spins which would hold as many carriers as all their valleys do, is 26.3 mₑ. At the edge's own wavevector, the next band of its spin lies 0.13 eV lower. Among the states within 0.1 eV of the edge, that vertical distance falls to about 0.08 eV. The other spin's edge lies about 2.97 eV lower.", "HSE06 puts the conduction bottom at zone-boundary point k = (0.5, 0, 0.5), so the electrons' masses may differ from these.", "The gap of these bands, 1.86 eV, is well under HSE06's, 3.46, so their edges may be other states than the real ones, or have other shapes.", "The remaining notes are on the crystal's structure and ground state.", "The magnetic order is undecided, since the lowest states are too close to rank with confidence.", "A distortion to a lower symmetry strains the crystal by up to 0.6% and shifts atoms by up to 0.03 Å, which is averaged out in the structure that is given."], "on_the_method": {"known_error": "We have no test on magnets or on bands as narrow as its electrons' and holes', whose masses depend strongly on the functional and the U, and whose real carriers often hop as small polarons."}}, "run_times": {"this_property": ["r²SCAN+U single point with band energies, 5 runs (11 atoms, 294 k-points, spin-polarised): from 91 s to 4.1 min (both of those: bands at 320 k-points) on 16 vCPUs, summing to 14 min.", "BoltzTraP2, band interpolation and Boltzmann transport (11 atoms, 5 bands, 196 irreducible k-points): 6 s on 4 vCPUs (AMD EPYC).", "Together these used 3.7 vCPU-hours."]}}